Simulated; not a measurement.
{"formula": "Al2Sn2Se5", "space_group": "C2/m", "property": "band gap under pressure", "method": {"name": "r²SCAN+rVV10, from cells of slightly less and more volume with the shape and atoms relaxed, at 0 K", "program": "dft", "known_error": "In our tests of r²SCAN on nine mostly stiff crystals without moments, the gap's dE/d ln V was on average 1.0 eV from the measured one and its dE/dP 7 meV per GPa, though a soft crystal's error per GPa can be many times that."}, "notes": ["The slopes leave out spin–orbit coupling, which can change them."], "caution": "The crystal's structure or ground state is in some doubt; see the notes after the results.", "structure": {"cell": {"a": 15.021, "b": 3.971, "c": 9.963, "beta": 118.08}, "sites": [["Al", "4i", 0.2201, 0, 0.6006], ["Sn", "4i", 0.408, 0, 0.0961], ["Se", "2a", 0, 0, 0], ["Se", "4i", 0.2245, 0, 0.8334], ["Se", "4i", 0.3668, 0, 0.5567]], "relaxed_in": "r²SCAN+rVV10", "starting_structure": "a calculated one from the Alexandria database"}, "values": {"gap_slope_with_pressure_meV_per_GPa": null, "gap_slope_with_log_volume_eV": null, "least_direct_gap_slope_with_log_volume_eV": 2.3, "hydrostatic_bulk_modulus_GPa": 27.9}, "ground_state": {"method": "r²SCAN+rVV10", "program": "dft", "energy_above_hull_meV_per_atom": 134, "band_gap_eV": 0.63, "band_gap_with_spin_orbit_eV": 0.6, "magnetic_order": "none"}, "notes_on_the_results": {"notes": ["With 2% less and more volume (steps of 0.02 in ln V), and the shape and atoms relaxed, the pressure changes by +0.60 and −0.52 GPa, which is a bulk modulus of 27.9 GPa. Each 1% of volume changes a by 0.51%, b by 0.18% and c by 0.17%, and the angles too.", "The r²SCAN+rVV10 gap changes by −26 meV when squeezed and by +15 meV when stretched. Those make no single slope, as the top of the valence bands moves to another k-point when squeezed. The squeezed side alone gives a dE/d ln V of 1.30 eV and the stretched side 0.75, and neither counts as a result.", "The least direct gap changes by −47 meV when squeezed and by +45 meV when stretched, so its dE/d ln V is 2.30 eV and its dE/dP is −82.3 meV per GPa.", "The remaining notes are on the crystal's structure and ground state.", "At its size, the gap in r²SCAN+rVV10 is typically 20 to 40% too narrow, by our tests, and can be under half the real one."]}, "run_times": {"this_property": ["r²SCAN+rVV10 relaxation in a fixed cell, 9 runs (9 atoms, 160 k-points): from 13 s (4 steps) to 24 s (6 steps) on 16 vCPUs, summing to 2.9 min.", "r²SCAN+rVV10 single point with band energies, 3 runs (9 atoms): from 8 s (108 k-points, bands at 61 k-points) to 9 s (96 k-points, bands at 60 k-points) on 16 vCPUs (AMD EPYC), summing to 26 s.", "Together these used 53 vCPU-minutes."]}}